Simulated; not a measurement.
{"formula": "Ti5WMn4", "space_group": "P4/mmm", "property": "magnetic moments under pressure", "method": {"name": "r²SCAN, from cells of slightly less and more volume with the shape and atoms relaxed, at 0 K", "program": "dft", "known_error": "In our tests of r²SCAN on three strongly magnetic metals, the net moment's fall with pressure was within 12% of the measured one in two of them, but three times too small in YFe₂, and in 29 crystals whose d ln m/d ln V was 1 or more, another meta-GGA found no magnetic order in half, and typically differed by a factor of two in the rest."}, "notes": ["r²SCAN can give V, Cr or Mn moments that are too large, or that the real metal lacks, and may then make it far too soft. In one test, on ten metals in which a third or more of the atoms were of those elements and had at least 1 μB, three bulk moduli were 24 to 43% below the measured ones, and the rest within 18%.", "The values leave out spin–orbit coupling.", "The remaining notes are on the crystal's structure and ground state.", "r²SCAN can give a metal moments that are too large, or that the real one lacks, and can choose the wrong order.", "r²SCAN's large moments on Mn made several metals' volumes over 5% too large in our tests."], "values": {"log_moment_slope_with_log_volume": 1.89, "hydrostatic_bulk_modulus_GPa": 83.7}, "structure": {"cell": {"a": 3.164, "c": 15.111}, "sites": [["Ti", "1a", 0, 0, 0], ["Ti", "2g", 0, 0, 0.1976], ["Ti", "2g", 0, 0, 0.3991], ["W", "1d", 0.5, 0.5, 0.5], ["Mn", "2h", 0.5, 0.5, 0.0996], ["Mn", "2h", 0.5, 0.5, 0.2925]], "relaxed_in": "r²SCAN", "starting_structure": "a calculated one from the Alexandria database"}, "ground_state": {"method": "r²SCAN", "program": "dft", "energy_above_hull_meV_per_atom": 39, "magnetic_order": "antiferromagnetic"}, "notes_on_the_results": {"notes": ["With 0.5% less and more volume (steps of 0.005 in ln V), and the shape and atoms relaxed, in the same magnetic order, the pressure changes by +0.415 and −0.422 GPa, which is a bulk modulus of 83.7 GPa. Each 1% of volume changes a by 0.44% and c by 0.12%.", "The integral of the spin density's size, which is 1.79 μB per atom, changes by −0.96% when squeezed and by +0.92% when stretched, so d ln m/d ln V is 1.89.", "The usual steps of 2%, with a looser tolerance on the forces, were set aside, since their pressures changed unevenly. That may be the crystal's own response, in which case these results hold only for small changes of volume, or it may be numerical, as where a run ends in a higher electronic state.", "Its elastic constants, which are themselves uncertain, give a hydrostatic bulk modulus that differs by over 5%, so the modulus and any slopes are rough.", "The three cells that give the values were all relaxed in the DFT code. The run times, inputs and messages also cover those of the larger steps."]}, "run_times": {"this_property": ["r²SCAN relaxation in a fixed cell, 7 runs (20 atoms, 288 k-points, spin-polarised): from 26 s (1 step) to 2.6 min (4 steps) on 16 vCPUs, summing to 9.7 min.", "r²SCAN relaxation in a fixed cell, 5 runs (20 atoms, 288 k-points, spin-polarised): from 4.7 min (3 steps) to 5.5 min (4 steps) on 4 vCPUs (Intel Xeon), summing to 26 min.", "Together these used 4.3 vCPU-hours."]}}